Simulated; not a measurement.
{"formula": "CoPd7", "space_group": "Fm-3m", "property": "magnetocrystalline anisotropy and orbital moments", "method": {"name": "r²SCAN with spin–orbit coupling, by second variation with a local stand-in for r²SCAN's exchange–correlation kernel in the spins' response", "program": "dft", "known_error": "We haven't tested its orbital moments against measurements."}, "notes": ["Orbital moments are means over a site's atoms, within atomic spheres, in second variation, and positive where parallel to the atom's spin.", "The finest k-mesh has 343 points, with 75 empty bands and a smearing of 0.1 eV.", "An element's sites are numbered as they come in the structure.", "The remaining notes are on the crystal's structure and ground state.", "r²SCAN puts the magnetic metals Cr, Fe and Co too low in energy beside many of their compounds, so one that has been made can seem unstable, most of all where that element is among its competing phases.", "r²SCAN can give a metal moments that are too large, or that the real one lacks, and can choose the wrong order."], "values": {"anisotropy_constant_MJ_per_m3": null, "spin_magnetisation_T": 0.48, "orbital_moments_μB": {"spins along a": {"Co": 0.085, "Pd1": 0.04, "Pd2": 0.039}}}, "structure": {"cell": {"a": 7.766}, "sites": [["Co", "4a", 0, 0, 0], ["Pd", "4b", 0.5, 0.5, 0.5], ["Pd", "24d", 0, 0.25, 0.25]], "relaxed_in": "r²SCAN", "starting_structure": "a calculated one from the Open Quantum Materials Database"}, "ground_state": {"method": "r²SCAN", "program": "dft", "energy_above_hull_meV_per_atom": 12, "magnetic_order": "ferromagnetic"}, "notes_on_the_results": {"notes": ["Spin–orbit coupling is added to the collinear state by second variation. In r²SCAN the spin moments within atomic spheres are Co 2.38, Pd1 0.35, Pd2 0.39 μB.", "The crystal and its order are cubic, so to second order in the coupling no direction is favoured. The fourth-order constant that is left isn't calculated. In a metal it is usually some hundredths of a MJ/m³, but can be much more where an atom has a large orbital moment."]}, "run_times": {"this_property": ["r²SCAN single point with force-theorem magnetic anisotropy (8 atoms, 7×7×7 k-mesh, spin-polarised): 39 s on 4 vCPUs (AMD EPYC)."]}}